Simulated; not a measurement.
{"formula": "Ag5Ga7", "space_group": "C2/m", "property": "optical response and colour of a metal", "method": {"name": "r²SCAN", "program": "dft", "known_error": "In our tests on 21 metals, its reflectance near 633 nm missed the measured one by 4 percentage points in the median, but by 19 to 28 in copper, TiN and AuAl₂, and in an earlier test by 38 in VN."}, "notes": ["The spectrum is that of independent particles, without local fields or spin–orbit coupling. The free electrons' damping isn't calculated, but taken as 0.1 eV. The transitions between bands are smeared by 0.1 eV, and their lifetimes, which would smooth peaks and dips, are left out.", "A reflectance is a flat surface's at normal incidence, and the colour is that of its mirror reflection in daylight. They and ε are means over polarisations. The film is free-standing and has that mean ε, and the sunlight is AM1.5G. The sphere is far smaller than the wavelength, and a value for a range is a mean over photon energy.", "r²SCAN puts the filled d bands of Ag too high, so any transitions from them begin too low, in a true metal by some tenths of an eV.", "The lowest plasmon is taken as the first energy at which ε₁ rises through zero with an ε₂ under 2, or under 5 if that zero is sharp. The strongest peak of energy loss can lie far higher. Over 8 eV ε₁ often grazes zero, so the plasmon can be many eV wide, and another zero could have counted. Its energy hasn't been tested against measurement."], "structure": {"cell": {"a": 13.347, "b": 3.003, "c": 11.851, "beta": 112.61}, "sites": [["Ag", "2a", 0, 0, 0], ["Ag", "4i", 0.1637, 0, 0.3919], ["Ag", "4i", 0.2218, 0, 0.174], ["Ga", "2d", 0, 0.5, 0.5], ["Ga", "4i", 0.0408, 0, 0.7578], ["Ga", "4i", 0.173, 0, 0.6272], ["Ga", "4i", 0.3492, 0, 0.0385]], "relaxed_in": "r²SCAN", "starting_structure": "a calculated one from the Alexandria database"}, "values": {"unscreened_plasma_energy_of_free_electrons_eV": 5.76, "least_unscreened_plasma_energy_over_polarisations_eV": 4.83, "polarisation_of_plasmon_and_onset": "in the direction in which the crystal conducts best", "lowest_plasmon_eV": 11.53, "interband_onset_eV": null, "reflectance_percent": {"450 nm": 77, "550 nm": 76, "633 nm": 77, "650 nm": 78}, "permittivity_at_633_nm": {"ε1": -23, "ε2": 24}, "interband_ε2": {"0.5 eV": 179, "0.75 eV": 107, "1 eV": 63, "1.25 eV": 43, "1.5 eV": 30, "2 eV": 23, "3 eV": 9.8, "5 eV": 3.1}, "plasmonic_quality_−ε1/ε2_at_633_nm": 0.97, "colour_CIELAB": {"L*": 90, "a*": 1, "b*": 0, "C*": 1}, "sunlight_absorbed_by_an_opaque_piece_percent": 21, "daylight_through_a_10_nm_film_percent": 16, "width_of_hyperbolic_range_eV": 0.0, "absorption_of_a_small_sphere_in_water_um2_per_um3": {"400 to 700 nm": 8.2, "700 to 1350 nm": 2.2}, "mean_interband_ε2_from_800_to_2500_nm": 76}, "ground_state": {"method": "r²SCAN", "program": "dft", "energy_above_hull_meV_per_atom": 123, "magnetic_order": "none"}, "notes_on_the_results": {"notes": ["The free electrons' plasma energy is 5.76 eV (7.0 along b, 5.3 at 40° from a and 4.8 at 18° from c). The plasmon is given for light polarised in the direction in which the crystal conducts best. With the transitions between bands, the lowest plasmon lies at 11.53 eV, where that polarisation's ε₁ rises through zero and ε₂, with the free electrons' part, is 0.87.", "For light polarised in the direction in which the crystal conducts best, the ε₂ of the transitions between bands is already over 1 at 0.3 eV, the lowest energy that is looked at, so no onset is given. A clear window, in which it stays under 1 just above the plasmon, is looked for only where the plasmon lies under 5 eV.", "At 633 nm, by axis, ε is −36 + 14i along b, −20 + 27i nearly perpendicular to the ab plane and −14 + 31i at 5° from a. Depending on the polarisation, the reflectance runs from 70 to 89%, a contrast of 19 points.", "The absorption of a small sphere of it in water has no strong, clear peak between 0.5 and 5 eV, but rises to 179 μm² per μm³ by 5 eV. The sphere's plasmon needs ε₁ near −3.5 and a small ε₂."]}, "run_times": {"this_property": ["r²SCAN single point with independent-particle optics (12 atoms, 324 k-points, 160 bands, k·p interpolation between the k-points): 92 s on 16 vCPUs (Intel Xeon)."]}}